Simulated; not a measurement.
{"property": "hyperfine couplings of a paramagnetic defect, as ESR and ENDOR would see them", "host": "zinc-blende GaP", "formula": "GaP", "defect": "Rh on a site of Ga", "symbol": "Rh_Ga", "charge": -1, "spin_S": "3/2", "method": "Every coupling is calculated by DFT, and not measured, in the plane-wave PAW program VASP 6.6.1 (a patched build), with the tensors as in Szász, Hornos, Marsman and Gali (Phys. Rev. B 88, 075202). Each is under its method's name: the screened hybrid HSE06; DD-PBE0, an unscreened hybrid with a share of 1/ε∞ = 0.107 of exact exchange (with ε∞ from r²SCAN in our DFT code); the meta-GGA r²SCAN; or the GGA PBEsol. With less exact exchange a trapped carrier tends to spread further. The cell has 216 sites, on r²SCAN's lattice from our DFT code, with one mean-value k-point, a cutoff of 400 eV and the PAW files Ga_GW, P_GW and Rh_sv_GW. The starting structure and the spin came from an earlier search over sites, shapes and spins, in r²SCAN and HSE06 in our DFT code. HSE06 relaxed it at that spin, aiming at forces under 0.05 eV/Å. Each method was then made self-consistent at that one structure and spin, from HSE06's orbitals. To show the one k-point's error, which is probably smaller in the hybrids, PBEsol was also run on a 2×2×2 Monkhorst–Pack mesh. The contact term includes VASP's perturbative term for the core's polarisation at Rh, which VASP finds with a GGA's potential in every method. It leaves out the frozen core's polarisation at Ga and P. No quadrupole coupling is given for Ga, as the field gradient there depends too much on the PAW file or on spin–orbit coupling. No zero-field splitting is given, since this method can't give one for spins on heavier atoms or on separate anions. The calculation is scalar-relativistic, with no spin–orbit coupling, and so has no g shift and no orbital term. It has no vibrations either. Nuclear spins, moments and abundances are from EasySpin's table, after Stone (IAEA INDC(NDS)-0658 and 0650).", "lab_check": "For transition-metal guests' own nuclei, the method missed its check against 28 measured couplings: HSE06's median error in a coupling's size was 39%, with 8 within 30%. DD-PBE0's was 39%, r²SCAN's 51% and PBEsol's 48%. Even the 16 d³ and d⁵ ions of V to Fe, which have little orbital moment, were all too small in size in HSE06, by 30 to 57%. The 5 d⁷ and d⁸ ions of Co, Ni and Cu, whose orbital term is left out, were all too large, by 15 to 216%. For nuclei other than transition-metal guests' own, the method passed its check against 73 measured couplings of 45 centres: HSE06's median error in a coupling's size was 7%, with 65 within 30%. DD-PBE0's was 7%, r²SCAN's 10% and PBEsol's 19%. HSE06's median error in 16 measured quadrupole couplings' sizes was 8%, and 58 of 71 centres had the point group of their source's model. Signs weren't checked, and many of the measured values were read from abstracts or from others' tables. Another 8 measured centres have no finished calculation.", "known_error": "In tests in HSE06 on a few centres, the largest coupling of the atom with the most spin changed by up to 7% in a cell twice as large (5 centres, in SiC, AlN, Si₃N₄ and HfO₂), by up to 3% with a higher cutoff and finer grids (9 centres), and by under 1% when relaxed further (10). In the first two of those tests, weaker couplings changed by up to 11% and 6%. All of those were at the Γ point. For five more centres in smaller cells of InGaZnO₄, In₂O₃ and ZnO, three of them at a mean-value point, the higher cutoff and finer grids changed none by over 4%. In narrower gaps the spin reaches further, and the errors are larger: for Se⁺ in Si, in PBEsol, 512 sites on a mesh changed the nearest Si's coupling by about 20%, and a weaker one by over a factor of two. Each PAW file was tested on a few small radicals or free ions, against all-electron X2C in PySCF in the same functional, with the coupling's operator by our own code. Each isotope below has VASP's error in a for the worst test with s-like spin, and for the worst with pure p or d spin, whose a comes from polarisation alone, where there was such a test. Those errors are percentages of the all-electron HSE06 value, and a positive one lies on the side away from zero. With p or d spin, much of r²SCAN's and PBEsol's difference from HSE06 in a is this error in the core's treatment, so b and the atoms' spins compare the functionals more fairly. The field gradients weren't tested in that way. Quadrupole couplings of B, Zn, Ga, Ge and In may be somewhat off. Searching 47 defects again, with three times the random moves, found a state that was over 0.1 eV lower at 5 of their 154 stable charges (3%), all in oxides.", "definitions": "Couplings are for H = S·A·I, with the state's whole spin S, and include the sign of the isotope's magnetic moment. The isotropic part a is the contact term. The axial part b is half of the dipolar principal value of largest size, so an axial tensor has a + 2b along its axis and a − b across it. At g = 2, 28.0 MHz splits a line by 1 mT. Vzz is the electric field gradient's principal value of largest size, and η is |Vxx − Vyy|/|Vzz|. In the methods other than HSE06, b and Vzz are from the principal values whose axes lie nearest to HSE06's. An atom's spin is the net spin, in electrons, of all the space that is nearer to it than to any other atom, so a vacancy's is shared among its neighbours. The parts by angular momentum are those within its PAW sphere, which misses much of a diffuse orbital and can take in some of a neighbour's. Places are in Å from the defect's middle. They and the axes are in the Cartesian frame of the primitive cell below. A small v is a vacancy.", "notes": ["Another state, with S = 1/2, was relaxed too, and in HSE06 lies 0.14 eV above this one.", "Spin lies in the d shell of Rh. Except in high-spin d⁵ and octahedral d³, the missing orbital term can change its couplings by up to a factor of three, or even their sign."], "structure_in_HSE06": {"in_words": "One Rh lies on a 4-fold site of Ga, with 4 P at 2.32 to 2.33 Å.", "atoms_as_element_x_y_z_spin": ["Rh 0.00 0.00 0.00 1.51", "P 1.34 1.34 1.34 0.20", "P -1.34 1.34 -1.34 0.20", "P -1.35 -1.34 1.34 0.20", "P 1.34 -1.34 -1.35 0.20"]}, "spin_on_all_atoms_by_element": {"HSE06": {"Ga": 0.37, "P": 1.12, "Rh": 1.51}, "DD-PBE0": {"Ga": 0.41, "P": 1.23, "Rh": 1.36}, "r²SCAN": {"Ga": 0.38, "P": 1.25, "Rh": 1.37}, "PBEsol": {"Ga": 0.47, "P": 1.34, "Rh": 1.19}, "PBEsol on the mesh": {"Ga": 0.47, "P": 1.34, "Rh": 1.19}}, "isotopes": {"¹⁰³Rh": {"I": "1/2", "γ/2π_MHz/T": -1.348, "natural_abundance_percent": 100.0, "tests_on_radicals": {"with pure d spin": {"all_electron_a_in_HSE06_MHz": 95.3, "VASP's_error_percent": {"HSE06": 2, "r²SCAN": 7, "PBEsol": 1}}}}, "³¹P": {"I": "1/2", "γ/2π_MHz/T": 17.251, "natural_abundance_percent": 100.0, "tests_on_radicals": {"with s-like spin": {"all_electron_a_in_HSE06_MHz": 1159, "VASP's_error_percent": {"HSE06": 2, "r²SCAN": -4, "PBEsol": 3}}, "with pure p spin": {"all_electron_a_in_HSE06_MHz": 131, "VASP's_error_percent": {"HSE06": 14, "r²SCAN": -21, "PBEsol": 31}}, "VASP's_error_in_b_in_HSE06_percent": -1}}, "⁶⁹Ga": {"I": "3/2", "γ/2π_MHz/T": 10.248, "Q_barn": 0.171, "natural_abundance_percent": 60.108, "tests_on_radicals": {"with s-like spin": {"all_electron_a_in_HSE06_MHz": 1783, "VASP's_error_percent": {"HSE06": 1, "r²SCAN": -4, "PBEsol": 1}}, "with pure p spin": {"all_electron_a_in_HSE06_MHz": -310, "VASP's_error_percent": {"HSE06": 6, "r²SCAN": 39, "PBEsol": 2}}, "VASP's_error_in_b_in_HSE06_percent": 3}}}, "about_the_shells": "No symmetry was imposed on the runs. The approximate point group has those of the crystal's operations that keep the nearby atoms within 0.07 Å (0.2 Å in a flexible network, if its bonds match), and the main spins and their couplings within 15%, in HSE06 or on a mesh if one was run. Spins and tensors are averaged over it, since the supercell and its k-point often have less symmetry than the defect. Where they split like nuclei by more than that, the group found is too low. A shell is the nuclei of one element that lie about as far from the defect's middle and whose principal values match within about 5% of the largest, by symmetry or by chance. Its values are their mean, and its place, neighbours and axis are those of one of them. Only the defect's own atoms, those with the most spin and the most strongly coupled are given, and none that lies nearly as close to the defect's image in the next cell. The values are for one frozen structure, whose spin can be gathered on fewer atoms than ESR finds. A real centre that hops or tunnels between like distortions shows their average, and one on another of the host's sites may differ.", "approximate_point_group": "Td", "shells": [{"nucleus": "¹⁰³Rh", "count": 1, "role": "the defect's own and the one with the most spin in HSE06", "place_Å": "0.00 0.00 0.00", "neighbours": "4 P at 2.32 to 2.33 Å", "spin_on_each_atom": {"HSE06": 1.508, "DD-PBE0": 1.357, "r²SCAN": 1.372, "PBEsol": 1.186, "PBEsol on the mesh": 1.186}, "spin_in_its_sphere_in_HSE06": {"s": 0.003, "p": 0.085, "d": 1.171, "f": -0.001}, "isotropic_a_MHz": {"HSE06": 25.8, "DD-PBE0": 19.5, "r²SCAN": 27.4, "PBEsol": 10.0, "PBEsol on the mesh": 10.0}, "core's_part_of_a_in_HSE06_MHz": 8.23, "axial_b_MHz": {"HSE06": 0.0, "DD-PBE0": 0.0, "r²SCAN": 0.0, "PBEsol": 0.0, "PBEsol on the mesh": 0.0}, "principal_values_in_HSE06_MHz": [25.8, 25.8, 25.8]}, {"nucleus": "³¹P", "count": 4, "place_Å": "1.34 -1.34 -1.35", "from_the_nearest_atom_with_the_most_spin_Å": 2.33, "neighbours": "1 Rh at 2.33 Å and 3 Ga at 2.34 Å", "spin_on_each_atom": {"HSE06": 0.199, "DD-PBE0": 0.21, "r²SCAN": 0.212, "PBEsol": 0.214, "PBEsol on the mesh": 0.214}, "spin_in_its_sphere_in_HSE06": {"s": 0.012, "p": 0.073, "d": 0.011}, "isotropic_a_MHz": {"HSE06": 80.4, "DD-PBE0": 73.2, "r²SCAN": 84.4, "PBEsol": 68.7, "PBEsol on the mesh": 68.7}, "axial_b_MHz": {"HSE06": 14.7, "DD-PBE0": 15.6, "r²SCAN": 15.6, "PBEsol": 15.6, "PBEsol on the mesh": 15.6}, "principal_values_in_HSE06_MHz": [110, 65.7, 65.7], "axis_of_b_in_HSE06": "-0.58 0.58 0.58"}, {"nucleus": "⁶⁹Ga", "count": 12, "place_Å": "-2.71 -2.71 0.02", "from_the_nearest_atom_with_the_most_spin_Å": 3.83, "neighbours": "4 P at 2.34 to 2.37 Å", "spin_on_each_atom": {"HSE06": 0.025, "DD-PBE0": 0.027, "r²SCAN": 0.025, "PBEsol": 0.029, "PBEsol on the mesh": 0.029}, "spin_in_its_sphere_in_HSE06": {"s": 0.005, "p": 0.007, "d": 0.008}, "isotropic_a_MHz": {"HSE06": 25.6, "DD-PBE0": 28.9, "r²SCAN": 27.6, "PBEsol": 31.9, "PBEsol on the mesh": 31.9}, "axial_b_MHz": {"HSE06": 1.57, "DD-PBE0": 1.62, "r²SCAN": 1.6, "PBEsol": 1.62, "PBEsol on the mesh": 1.63}, "principal_values_in_HSE06_MHz": [28.8, 24.2, 23.8], "axis_of_b_in_HSE06": "0.43 0.43 0.79"}, {"nucleus": "³¹P", "count": 12, "place_Å": "4.09 -1.36 -4.10", "from_the_nearest_atom_with_the_most_spin_Å": 5.95, "neighbours": "4 Ga at 2.36 to 2.37 Å", "spin_on_each_atom": {"HSE06": 0.022, "DD-PBE0": 0.025, "r²SCAN": 0.025, "PBEsol": 0.028, "PBEsol on the mesh": 0.028}, "spin_in_its_sphere_in_HSE06": {"s": 0.003, "p": 0.011}, "isotropic_a_MHz": {"HSE06": 18.7, "DD-PBE0": 20.1, "r²SCAN": 22.3, "PBEsol": 23.0, "PBEsol on the mesh": 23.0}, "axial_b_MHz": {"HSE06": 2.57, "DD-PBE0": 2.85, "r²SCAN": 2.88, "PBEsol": 3.15, "PBEsol on the mesh": 3.14}, "principal_values_in_HSE06_MHz": [23.8, 16.3, 16.0], "axis_of_b_in_HSE06": "-0.63 0.46 0.63"}, {"nucleus": "⁶⁹Ga", "count": 12, "place_Å": "-5.45 5.45 -0.01", "from_the_nearest_atom_with_the_most_spin_Å": 7.71, "neighbours": "4 P at 2.36 Å", "spin_on_each_atom": {"HSE06": 0.004, "DD-PBE0": 0.005, "r²SCAN": 0.005, "PBEsol": 0.006, "PBEsol on the mesh": 0.006}, "spin_in_its_sphere_in_HSE06": {"s": 0.002, "p": 0.002, "d": 0.001}, "isotropic_a_MHz": {"HSE06": 5.57, "DD-PBE0": 6.47, "r²SCAN": 6.52, "PBEsol": 7.76, "PBEsol on the mesh": 7.75}, "axial_b_MHz": {"HSE06": 0.39, "DD-PBE0": 0.43, "r²SCAN": 0.45, "PBEsol": 0.47, "PBEsol on the mesh": 0.47}, "principal_values_in_HSE06_MHz": [6.35, 5.2, 5.15], "axis_of_b_in_HSE06": "-0.49 0.49 0.73"}, {"nucleus": "³¹P", "count": 12, "place_Å": "6.81 -1.36 -6.82", "from_the_nearest_atom_with_the_most_spin_Å": 9.74, "neighbours": "4 Ga at 2.36 Å", "spin_on_each_atom": {"HSE06": 0.004, "DD-PBE0": 0.005, "r²SCAN": 0.005, "PBEsol": 0.006, "PBEsol on the mesh": 0.006}, "spin_in_its_sphere_in_HSE06": {"p": 0.002}, "isotropic_a_MHz": {"HSE06": 3.25, "DD-PBE0": 3.85, "r²SCAN": 4.39, "PBEsol": 4.96, "PBEsol on the mesh": 4.87}, "axial_b_MHz": {"HSE06": 0.39, "DD-PBE0": 0.46, "r²SCAN": 0.48, "PBEsol": 0.57, "PBEsol on the mesh": 0.57}, "principal_values_in_HSE06_MHz": [4.03, 2.87, 2.86], "axis_of_b_in_HSE06": "-0.67 0.31 0.67"}, {"nucleus": "⁶⁹Ga", "count": 12, "place_Å": "2.72 -2.73 -5.46", "from_the_nearest_atom_with_the_most_spin_Å": 6.68, "neighbours": "4 P at 2.36 Å", "spin_on_each_atom": {"HSE06": 0.0, "DD-PBE0": 0.0, "r²SCAN": 0.0, "PBEsol": 0.001, "PBEsol on the mesh": 0.001}, "spin_in_its_sphere_in_HSE06": {"p": -0.001}, "isotropic_a_MHz": {"HSE06": -1.72, "DD-PBE0": -1.72, "r²SCAN": -2.01, "PBEsol": -1.77, "PBEsol on the mesh": -1.78}, "axial_b_MHz": {"HSE06": 0.07, "DD-PBE0": 0.07, "r²SCAN": 0.09, "PBEsol": 0.07, "PBEsol on the mesh": 0.07}, "principal_values_in_HSE06_MHz": [-1.84, -1.74, -1.57], "axis_of_b_in_HSE06": "-0.45 0.45 0.77"}, {"nucleus": "⁶⁹Ga", "count": 6, "place_Å": "0.00 0.00 -5.45", "from_the_nearest_atom_with_the_most_spin_Å": 5.45, "neighbours": "4 P at 2.36 to 2.37 Å", "spin_on_each_atom": {"HSE06": 0.001, "DD-PBE0": 0.001, "r²SCAN": 0.001, "PBEsol": 0.001, "PBEsol on the mesh": 0.001}, "isotropic_a_MHz": {"HSE06": 1.27, "DD-PBE0": 1.46, "r²SCAN": 1.43, "PBEsol": 1.74, "PBEsol on the mesh": 1.7}, "axial_b_MHz": {"HSE06": 0.11, "DD-PBE0": 0.1, "r²SCAN": 0.1, "PBEsol": 0.09, "PBEsol on the mesh": 0.09}, "principal_values_in_HSE06_MHz": [1.49, 1.19, 1.14], "axis_of_b_in_HSE06": "0.00 0.00 1.00"}], "agreement_between_methods": {"about": "Each is against HSE06. The overlap is 1 − Σ|s − s′|/Σ(|s| + |s′|) over all atoms, and is 1 where their spins are the same. The counts and the mean are over the shells above that have a principal value of 5 MHz or more in HSE06, and the mean is of the changes' sizes, in the principal value whose axis lies nearest to that of HSE06's largest.", "DD-PBE0": {"overlap_of_the_atoms'_spins": 0.95, "shells_with_the_same_sign_of_a": "5 of 5", "same_strongest_shell": true, "mean_change_in_the_largest_principal_value_percent": 13}, "r²SCAN": {"overlap_of_the_atoms'_spins": 0.95, "shells_with_the_same_sign_of_a": "5 of 5", "same_strongest_shell": true, "mean_change_in_the_largest_principal_value_percent": 11}, "PBEsol": {"overlap_of_the_atoms'_spins": 0.89, "shells_with_the_same_sign_of_a": "5 of 5", "same_strongest_shell": true, "mean_change_in_the_largest_principal_value_percent": 30}}, "host_crystal": {"space_group": "F-43m", "primitive_cell_Å": ["2.7260 -2.7260 0.0000", "-2.7260 0.0000 -2.7260", "2.7260 2.7260 0.0000"], "supercell_matrix": [[-3, -6, -3], [-3, 0, 3], [-3, 0, -3]], "nearest_image_Å": 16.4}, "run_times": ["a rough start in PBEsol or PBEsol+U, an HSE06 relaxation, and the couplings in HSE06 and then in the three other methods, and in PBEsol on a mesh, in VASP (216 atoms): 47,803 s on 32 vCPUs (AMD EPYC).", "a rough start in PBEsol or PBEsol+U and an HSE06 relaxation of the other state, in VASP (216 atoms): 11,939 s on 32 vCPUs (Intel Xeon)."]}